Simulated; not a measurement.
{"formula": "Na2PuF6", "space_group": "Immm", "property": "magnetic ground state among collinear orders", "method": {"name": "r²SCAN+U (U = 1 eV on Pu)", "program": "dft", "known_error": "Our tests don't give its error for the magnetic order of a compound of Np or Pu, and it can choose the wrong order, or give one to a crystal that really has none."}, "notes": ["The moments are spins alone, and a site's is that within a sphere whose radius is about 0.4 of its atom's shortest bond.", "The values with spin–orbit coupling rest on a further run, with no atom moved and the spins started along c. All the others leave it out. A small change in an actinide's spin doesn't show that the coupling matters little.", "The moments on plutonium are the spins alone, without the orbital moment, which opposes the spin and is usually as large or larger. The real moments on plutonium, and their order, may be quite different, or they may vanish."], "caution": "Some of these results are doubtful; see the notes after them.", "structure": {"cell": {"a": 3.957, "b": 5.445, "c": 11.344}, "sites": [["Na", "4i", 0, 0, 0.3276], ["Pu", "2a", 0, 0, 0], ["F", "4h", 0, 0.2692, 0.5], ["F", "8l", 0, 0.2412, 0.1546]], "relaxed_in": "r²SCAN+U (U = 1 eV on Pu)", "starting_structure": "a calculated one, made by putting other elements into a structure from the Materials Project or the Crystallography Open Database and relaxing it with the learned potential PET-OMat"}, "values": {"magnetic_order": "antiferromagnetic", "kind_of_order_is_decided_in_this_method": true, "net_moment_μB_per_formula_unit": 0.0, "site_moments_μB": {"Pu": [3.53, -3.53]}, "with_spin_orbit": {"sizes_of_spin_moments_μB": {"Pu": 3.39}}, "without_it_on_the_same_k_points": {"sizes_of_spin_moments_μB": {"Pu": 3.53}}, "list_of_orders": [{"order": "the ground state's order (spins opposed in all of the Pu–Pu pairs at 3.96 Å, all at 5.44 Å and half at 6.60 Å)", "energy_meV_per_magnetic_atom": -0.6}, {"order": "spins opposed in all of the Pu–Pu pairs at 3.96 Å, none at 5.44 Å and half at 6.60 Å", "energy_meV_per_magnetic_atom": -0.5}, {"order": "spins opposed in none of the Pu–Pu pairs at 3.96 Å, all at 5.44 Å and half at 6.60 Å", "energy_meV_per_magnetic_atom": -0.1}, {"order": "parallel spins", "energy_meV_per_magnetic_atom": 0}]}, "ground_state": {"method": "r²SCAN+U", "program": "dft", "energy_above_hull_meV_per_atom": 6}, "notes_on_the_results": {"notes": ["By their coarse meshes of k-points, the list's energies can be several meV off.", "The lowest orders that were compared lie within 1 meV per magnetic atom of each other, so in this method the crystal would order only below about 10 K, if at all, unless other pairs of spins couple more strongly.", "The crystal lies 6 meV per atom above another structure of this formula, one built by analogy with a form of Na₂UF₆, in space group P-3.", "Spins are opposed in all of the Pu–Pu pairs at 3.96 Å and in all at 5.44 Å. The spins form alternating (110) layers, 3.2 Å apart.", "This is the lowest state found from six collinear starts. The list's distances and energies, per Pu, are from rougher runs with fewer k-points, on the structure relaxed from parallel spins. With the full k-points, and relaxed only where that promised a gain, this state lies 0.6 meV per Pu below parallel spins. Relaxing this order promised next to no gain, so its structure is the one to which the parallel start relaxed. The list leaves out further states, from 0.0 up.", "An order of the f orbitals strains the crystal by up to 0.2% and shifts atoms by up to 0.03 Å, which is averaged out in the structure that is given. Before that averaging, Pu has 8 F (4 at 2.19, 2 at 2.33 and 2 at 2.36 Å).", "The electrons with a U may settle in several states, and this is the lowest that a search found in this cell. The orbitals with a U have less symmetry than the starting structure, and the atoms were free to follow. A run that starts from free atoms' orbitals, with high parallel spins, ends instead in another insulating state. That lies 10 meV per atom above the lowest state that a search of the orbitals finds, with both on a starting guess that a learned potential had relaxed and DFT hadn't."]}}